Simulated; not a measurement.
{"formula": "La2MoO5", "space_group": "I4/m", "property": "lattice thermal conductivity", "of": {"temperature_K": 300}, "method": {"name": "harmonic phonons by finite displacements in r²SCAN+U", "program": "Our DFT code for the forces and phonopy 4.13 for the interpolation, with our own scripts for the force constants and sums", "known_error": "In our tests of r²SCAN, 11 of 136 crystals with a measured structure had an imaginary mode, and in 7 crystals whose lowest mode was at 20i to 73i cm⁻¹, VASP's lay within 9 cm⁻¹ of it."}, "notes": ["Its magnetic state has less symmetry than its space group, as has any distortion that comes with it, which can split modes, and where it makes two kinds of one named point, the softer is listed.", "The remaining notes are on the crystal's structure and ground state.", "The gap in r²SCAN+U may be too narrow, but a U on Mo or W can also open a gap in a crystal that is really a metal.", "r²SCAN+U can choose the wrong magnetic order, or give one to a crystal that really has none.", "A U can give moments to a compound with one d electron that really has none, as it does the metal SrVO₃, and VO₂, whose ions really pair."], "caution": "Some of these results are doubtful; see the notes after them.", "structure": {"cell": {"a": 8.944, "c": 6.094}, "sites": [["La", "8h", 0.109, 0.321, 0], ["Mo", "4e", 0, 0, 0.2985], ["O", "4d", 0, 0.5, 0.25], ["O", "16i", 0.0936, 0.8122, 0.2342]], "relaxed_in": "r²SCAN+U (U = 2.7 eV on Mo)", "starting_structure": "a calculated one from the Open Quantum Materials Database"}, "values": {"conductivity_W_per_m_K": null}, "ground_state": {"method": "r²SCAN+U", "program": "our DFT code", "energy_above_hull_meV_per_atom": 97, "magnetic_order": "antiferromagnetic"}, "notes_on_the_results": {"notes": ["No conductivity was calculated, since the Boltzmann equation needs every phonon to be real.", "There are imaginary modes at 8 of the 8 wavevectors that were calculated. The lowest calculated mode is 220i cm⁻¹ at Γ. It has 93% of its kinetic energy on O. O moves furthest. So the crystal would distort at 0 K, unless zero-point motion prevents it. Heat can make such a structure stable, which harmonic phonons can't show.", "The remaining notes are on the crystal's structure and ground state.", "A U works against bonds between atoms of Mo or W, and favours moments in their place: in our tests with r²SCAN, it removed the pairs of MoO₂'s measured structure, and took the real La₂Mo₂O₇ from 9 to 67 meV per atom above the hull. This crystal has such bonds, so its energy above the hull is probably too high. Here such atoms have moments and lie near enough to bond, so those moments, the structure and any gap may be false."]}, "run_times": {"this_property": ["Our DFT code, r²SCAN+U single point, 217 runs (spin-polarised): from 50 s (32 atoms, 96 k-points) to 4.6 min (64 atoms, 48 k-points) on 16 vCPUs (AMD EPYC), summing to 7.5 h.", "Our DFT code, PBEsol+U single point, 2 runs (32 atoms, spin-polarised): 14 s (24 k-points) and 30 s (90 k-points) on 16 vCPUs (AMD EPYC).", "Our DFT code, PBEsol+U relaxation (32 atoms, 24 k-points, spin-polarised, 7 steps): 26 s on 16 vCPUs (AMD EPYC).", "Our DFT code, PBEsol+U single point with band energies, 2 runs (32 atoms, 90 k-points, spin-polarised): 88 s (bands at 92 k-points) and 2.0 min (bands at 180 k-points) on 16 vCPUs (AMD EPYC).", "Our DFT code, PBEsol+U DFPT permittivity and Born charges with their ground state (32 atoms, 72 k-points, 192-point k-mesh for the field's response in a reduced basis, spin-polarised): 24 min on 32 vCPUs (Intel Xeon).", "phonopy, phonon spectrum and thermal properties from given force constants (16 atoms): 21 s on 4 vCPUs (Intel Xeon).", "phonopy, phonon density of states from given force constants (16 atoms): 8 s on 4 vCPUs (Intel Xeon).", "Together these used 134 vCPU-hours."]}}